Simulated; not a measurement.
{"formula": "ZrNi4Al8", "space_group": "I4/mmm", "property": "relaxed structure and formation energy", "method": {"name": "r²SCAN", "program": "dft", "known_error": "On alloys and other crystals with few anions or none in our tests, it missed measured formation enthalpies by 0.05 eV per atom and volumes by 1.5% on average. Its competing phases and elements may have used any of our builds. Put on one zero, their energies agreed within 0.13 meV per atom in nine of ten, but about one magnetic run in fifty ended in another state."}, "notes": ["A learned potential took the relaxation's first steps, and DFT finished it. No distortion of lower symmetry was looked for, except any that an order of spins or orbitals brings, so the crystal may be unstable against one.", "The hull is built from a list of measured and predicted phases of these elements, in the same method. Most of those were relaxed by a learned potential and then loosely by DFT, which in a few left the potential's cell as it was.", "In our tests the cohesive energies of 22 transition metals missed by 0.4 eV per atom on average, and a compound carries its elements' errors in proportion.", "The states at the Fermi level are averaged over about 0.1 eV.", "A label such as Al1 counts that element's sites, in the structure's order.", "The formation energy is relative to ω-Zr (lower in r²SCAN than its usual form), ferromagnetic fcc Ni and fcc Al.", "Our list of phases has no other structure of this formula, so none was compared."], "structure": {"cell": {"a": 8.431, "c": 5.025}, "sites": [["Zr", "2a", 0, 0, 0], ["Ni", "8f", 0.25, 0.25, 0.25], ["Al", "8i", 0.3399, 0, 0], ["Al", "8j", 0.2809, 0.5, 0]], "relaxed_in": "r²SCAN", "before_relaxation": {"source": "a calculated one from the Alexandria database", "space_group": "I4/mmm", "cell": {"a": 8.484, "c": 5.087}, "sites": [["Zr", "2a", 0, 0, 0], ["Ni", "8f", 0.25, 0.25, 0.25], ["Al", "8i", 0.3395, 0, 0], ["Al", "8j", 0.2811, 0.5, 0]]}}, "values": {"formation_energy_eV_per_atom": -0.608, "energy_above_hull_meV_per_atom": 24, "cohesive_energy_eV_per_atom": 4.69, "band_gap_eV": 0.0, "states_at_fermi_level_per_eV_per_atom": 0.46, "unenhanced_sommerfeld_coefficient_mJ_per_K2_per_mol_of_atoms": 1.09, "density_g_per_cm3": 5.04, "volume_Å3_per_atom": 13.74, "magnetic_order": "none", "dimensions_of_bonding": 3, "is_polar": false, "nearest_neighbours_Å": {"Ni–Al": 2.47, "Zr–Al": 2.87}, "neighbours": {"Zr": "12 Al (4 at 2.87 and 8 at 3.12 Å) and 8 Ni at 3.23 Å", "Ni": "8 Al (4 at 2.47 and 4 at 2.57 Å), 2 Ni at 2.51 Å and 2 Zr at 3.23 Å [icosahedron]", "Al1": "4 Ni at 2.57 Å, 9 Al (5 at 2.70 to 2.73 and 4 at 3.15 Å) and 1 Zr at 2.87 Å", "Al2": "4 Ni at 2.47 Å, 6 Al (2 at 2.61, 2 at 2.71 and 2 at 2.73 Å) and 2 Zr at 3.12 Å [distorted icosahedron]"}, "lowest_mixture_of_other_formulas": [{"formula": "Ni2Al3", "space_group": "P-3m1", "share_of_atoms": 0.769, "formation_energy_eV_per_atom": -0.64, "structure_is_from": "the Materials Project"}, {"formula": "ZrAl2", "space_group": "P6_3/mmc", "share_of_atoms": 0.231, "formation_energy_eV_per_atom": -0.607, "structure_is_from": "the Materials Project"}], "energy_above_that_mixture_meV_per_atom": 24}, "notes_on_the_results": {"notes": ["The relaxed crystal is itself among the listed phases, one built by analogy with a form of ZrFe₄Al₈.", "No lower state came from starting with parallel or opposed spins."]}, "run_times": {"relaxation_and_ground_state": ["The learned potential PET-OMat, first guess at the structure, which DFT may not use (13 atoms): 13 s on 4 vCPUs (AMD EPYC).", "r²SCAN single point, 7 runs (13 atoms): from 9 s (180 k-points, light settings) to 17 s (180 k-points, spin-polarised, light settings) on 4 vCPUs (AMD EPYC), summing to 97 s.", "r²SCAN single point, 3 runs (26 atoms, spin-polarised, light settings): from 13 s (90 k-points) to 30 s (128 k-points) on 16 vCPUs (AMD EPYC), summing to 62 s.", "r²SCAN relaxation (13 atoms, 256 k-points, 6 steps): 10 s on 16 vCPUs (AMD EPYC).", "r²SCAN single point with band energies (13 atoms, 256 k-points, bands at 140 k-points): 10 s on 16 vCPUs (AMD EPYC).", "Together these used 29 vCPU-minutes."]}}